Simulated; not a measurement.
{"formula": "FePTe", "space_group": "P2_1/c", "property": "spin–orbit splittings at the band edges", "method": {"name": "r²SCAN with spin–orbit coupling", "program": "dft", "known_error": "In our tests on 11 semiconductors with no atom heavier than tellurium, r²SCAN's split-off energies were typically 5% under the measured ones (in Carrier and Wei, arXiv:cond-mat/0403409), while its gaps are usually too narrow, and its spin splittings have had only one test against measurement (Sakano et al., arXiv:1205.3005)."}, "notes": ["The bands, and so the gap, were made self-consistent with spin–orbit coupling, with no atom moved.", "The crystal has an inversion, which with time reversal keeps every level twofold, so no band's spins are split.", "Coordinates of k are in the reciprocal axes of the conventional cell."], "caution": "The crystal's structure or ground state is in some doubt; see the notes after the results.", "structure": {"cell": {"a": 6.048, "b": 5.938, "c": 6.032, "beta": 113.32}, "sites": [["Fe", "4e", 0.2956, 0.0172, 0.2959], ["P", "4e", 0.361, 0.1459, 0.6624], ["Te", "4e", 0.1563, 0.6246, 0.3602]], "relaxed_in": "r²SCAN", "starting_structure": "a guess, made by putting other elements into a known structure and scaling its cell"}, "values": {"r²SCAN_gap_without_the_coupling_eV": 1.04, "r²SCAN_gap_with_the_coupling_eV": 1.02, "valence_top_at": "zone-boundary point k = (0.5, 0, 0)", "conduction_bottom_at": "zone-boundary point k = (0.5, 0.5, −0.5)", "valence_spin_splitting_meV": 0, "valence_spin_splitting_coefficient_α_eV_Å": 0, "conduction_spin_splitting_meV": 0, "conduction_spin_splitting_coefficient_α_eV_Å": 0}, "ground_state": {"method": "r²SCAN", "program": "dft", "energy_above_hull_meV_per_atom": 74, "magnetic_order": "none"}, "notes_on_the_results": {"notes": ["Without the coupling, neither edge is a threefold level that lies clear of the other bands, so no split-off energy is given.", "The remaining notes are on the crystal's structure and ground state.", "The crystal's relaxation moved far from the starting structure.", "Without spin–orbit coupling, a narrow gap in r²SCAN of a compound of Sb, Te, Hg or Tl can be too wide as well as too narrow."]}, "run_times": {"this_property": ["r²SCAN+SOC single point with band energies (12 atoms, 48 k-points, with a search for the band edges over many further k-points): 12 s on 16 vCPUs (AMD EPYC)."]}}